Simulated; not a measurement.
{"formula": "Eu4BiI5", "space_group": "C2/m", "property": "band gap", "method": {"name": "HSE06, without phonons or spin–orbit coupling", "program": "our DFT code", "known_error": "In our tests on three rock-salt chalcogenides of divalent europium, HSE06's gap was 1 to 1.5 eV narrower than the measured one, and we have no test on its other compounds."}, "notes": ["Whether the gap is direct is judged in the zone of the magnetic cell, which is twice as large as the crystal's primitive cell and folds its bands.", "With divalent europium this gap depends on the code: VASP's is usually about 0.3 eV narrower than our DFT code's.", "Spin–orbit coupling, which is left out, may narrow or close this gap.", "In our tests on 266 insulators with bismuth, it took 0.45 eV off the gap in the median, and up to 1.7.", "HSE06 with spin–orbit coupling isn't set up here for magnets.", "The remaining notes are on the crystal's structure and ground state.", "r²SCAN can make the volume of a compound of divalent Eu 5% too small.", "r²SCAN puts europium's filled 4f states too high, so the real gap may be much wider than r²SCAN's.", "The ground state's band edges weren't searched for again with spin–orbit coupling, so its gap with that may be too wide. The ground state's two gaps alone don't show whether spin–orbit coupling has inverted the bands.", "r²SCAN+rVV10 can choose the wrong magnetic order, or give one to a crystal that really has none."], "structure": {"cell": {"a": 20.224, "b": 4.671, "c": 9.156, "beta": 105.29}, "sites": [["Eu", "4i", 0.165, 0, 0.1003], ["Eu", "4i", 0.4954, 0, 0.7534], ["Bi", "2a", 0, 0, 0], ["I", "2c", 0, 0, 0.5], ["I", "4i", 0.3329, 0, 0.1576], ["I", "4i", 0.3282, 0, 0.6518]], "relaxed_in": "r²SCAN+rVV10", "starting_structure": "a guess, made by putting other elements into another crystal's structure, and relaxing or resizing it with learned potentials"}, "values": {"band_gap_eV": 1.49, "gap_type": "indirect", "least_direct_gap_eV": 1.54, "band_gap_with_spin_orbit_eV": null}, "ground_state": {"method": "r²SCAN+rVV10", "program": "our DFT code", "energy_above_hull_meV_per_atom": 8, "band_gap_eV": 0.36, "band_gap_with_spin_orbit_eV": 0.22, "magnetic_order": "antiferromagnetic"}, "run_times": {"this_property": ["Our DFT code, HSE06 single point with band energies (20 atoms, 12 k-points, bands at 3 k-points, spin-polarised): 97 s on 32 vCPUs (Intel Xeon)."]}}